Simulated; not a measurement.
{"formula": "Cu(AsF6)2", "space_group": "P-1", "property": "shifts of the vibrations at Γ with pressure", "method": {"name": "harmonic modes at Γ, from force constants by displacements in r²SCAN+rVV10, in cells with 2% less and more volume, with the shape and atoms relaxed, in the same magnetic order", "program": "The DFT code, with our own scripts for the modes and their slopes", "known_error": "We haven't tested a magnet's slopes against measurement, but in 14 insulators without moments, half of 62 measured slopes, all under 10 cm⁻¹ per GPa, were met within 0.4."}, "notes": ["A Grüneisen parameter is −d ln ν/d ln V, and a slope is that times the frequency over the bulk modulus, both at zero pressure and 0 K.", "In our tests, two codes' Grüneisen parameters differed by up to 0.15 for lines above 170 cm⁻¹, and mostly by up to 0.4 for those from 90 to 150, and none under 90 was compared. For a line near 90 cm⁻¹ that pressure softens fast, they were −5.9 and −4.4.", "Polar modes are taken at their transverse frequencies.", "The cell's angles change too, so the axes' changes needn't add up to the volume's.", "The remaining notes are on the crystal's structure and ground state.", "Without a U, the gap in r²SCAN+rVV10 of a compound with moments on an open d shell can be several times too narrow.", "r²SCAN+rVV10 can choose the wrong magnetic order, or give one to a crystal that really has none."], "structure": {"cell": {"a": 4.837, "b": 5.073, "c": 8.265, "alpha": 75.58, "beta": 88.39, "gamma": 64.06}, "sites": [["Cu", "1a", 0, 0, 0], ["As", "2i", 0.2326, 0.5075, 0.7368], ["F", "2i", 0.1552, 0.2781, 0.2749], ["F", "2i", 0.1993, 0.2597, 0.936], ["F", "2i", 0.2078, 0.2653, 0.6361], ["F", "2i", 0.2708, 0.7271, 0.8732], ["F", "2i", 0.2893, 0.7388, 0.5685], ["F", "2i", 0.3711, 0.7151, 0.2111]], "relaxed_in": "r²SCAN+rVV10", "starting_structure": "a guess, made by putting other elements into another crystal's structure, and relaxing or resizing it with learned potentials"}, "values": {"highest_mode_slope_cm-1_per_GPa": 3.1, "highest_mode_gruneisen_parameter": 0.11, "least_gruneisen_parameter_of_modes_from_50_cm-1": 0.08, "modes": [{"frequency_cm-1": 73, "symmetry": "Ag", "allowed_in": "Raman", "gruneisen_parameter": 1.2, "slope_cm-1_per_GPa": 3.4, "kinetic_energy_and_motion": "F 68%, As 32%; shifts AsF₆ groups"}, {"frequency_cm-1": 89, "symmetry": "Ag", "allowed_in": "Raman", "gruneisen_parameter": 2.5, "slope_cm-1_per_GPa": 8.4, "kinetic_energy_and_motion": "F 61%, As 39%; shifts AsF₆ groups"}, {"frequency_cm-1": 91, "symmetry": "Au", "allowed_in": "infrared", "gruneisen_parameter": 1.9, "slope_cm-1_per_GPa": 6.4, "kinetic_energy_and_motion": "F 86%; turns AsF₆ groups"}, {"frequency_cm-1": 101, "symmetry": "Ag", "allowed_in": "Raman", "gruneisen_parameter": 3.2, "slope_cm-1_per_GPa": 12.2, "kinetic_energy_and_motion": "F 69%, As 31%; shifts AsF₆ groups"}, {"frequency_cm-1": 113, "symmetry": "Au", "allowed_in": "infrared", "gruneisen_parameter": 1.9, "slope_cm-1_per_GPa": 8.0, "kinetic_energy_and_motion": "F 90%; turns AsF₆ groups"}, {"frequency_cm-1": 122, "symmetry": "Ag", "allowed_in": "Raman", "gruneisen_parameter": 2.6, "slope_cm-1_per_GPa": 11.8, "kinetic_energy_and_motion": "F 95%; turns AsF₆ groups"}, {"frequency_cm-1": 127, "symmetry": "Au", "allowed_in": "infrared", "gruneisen_parameter": 1.9, "slope_cm-1_per_GPa": 9.2, "kinetic_energy_and_motion": "F 93%; turns AsF₆ groups"}, {"frequency_cm-1": 139, "symmetry": "Ag", "allowed_in": "Raman", "gruneisen_parameter": 1.8, "slope_cm-1_per_GPa": 9.3, "kinetic_energy_and_motion": "F 99%; turns AsF₆ groups"}, {"frequency_cm-1": 151, "symmetry": "Au", "allowed_in": "infrared", "gruneisen_parameter": 1.5, "slope_cm-1_per_GPa": 8.4, "kinetic_energy_and_motion": "Cu 80%"}, {"frequency_cm-1": 178, "symmetry": "Ag", "allowed_in": "Raman", "gruneisen_parameter": 1.3, "slope_cm-1_per_GPa": 8.7, "kinetic_energy_and_motion": "F 87%; turns AsF₆ groups"}, {"frequency_cm-1": 208, "symmetry": "Au", "allowed_in": "infrared", "gruneisen_parameter": 0.23, "slope_cm-1_per_GPa": 1.8, "kinetic_energy_and_motion": "F 71%, Cu 28%; bends AsF₆ groups"}, {"frequency_cm-1": 224, "symmetry": "Au", "allowed_in": "infrared", "gruneisen_parameter": 0.14, "slope_cm-1_per_GPa": 1.2, "kinetic_energy_and_motion": "F 64%, Cu 34%; bends AsF₆ groups"}, {"frequency_cm-1": 233, "symmetry": "Ag", "allowed_in": "Raman", "gruneisen_parameter": 0.42, "slope_cm-1_per_GPa": 3.7, "kinetic_energy_and_motion": "F 99%; bends AsF₆ groups"}, {"frequency_cm-1": 235, "symmetry": "Au", "allowed_in": "infrared", "gruneisen_parameter": 0.43, "slope_cm-1_per_GPa": 3.8, "kinetic_energy_and_motion": "F 90%; bends AsF₆ groups"}, {"frequency_cm-1": 254, "symmetry": "Ag", "allowed_in": "Raman", "gruneisen_parameter": 0.35, "slope_cm-1_per_GPa": 3.3, "kinetic_energy_and_motion": "F 95%; bends AsF₆ groups"}, {"frequency_cm-1": 261, "symmetry": "Ag", "allowed_in": "Raman", "gruneisen_parameter": 0.56, "slope_cm-1_per_GPa": 5.4, "kinetic_energy_and_motion": "F 98%; bends AsF₆ groups"}, {"frequency_cm-1": 273, "symmetry": "Au", "allowed_in": "infrared", "gruneisen_parameter": 0.18, "slope_cm-1_per_GPa": 1.8, "kinetic_energy_and_motion": "F 68%, Cu 22%; bends AsF₆ groups"}, {"frequency_cm-1": 295, "symmetry": "Au", "allowed_in": "infrared", "gruneisen_parameter": 0.47, "slope_cm-1_per_GPa": 5.1, "kinetic_energy_and_motion": "F 81%, Cu 17%; bends AsF₆ groups"}, {"frequency_cm-1": 306, "symmetry": "Ag", "allowed_in": "Raman", "gruneisen_parameter": 0.2, "slope_cm-1_per_GPa": 2.3, "kinetic_energy_and_motion": "F 67%, As 33%; bends AsF₆ groups"}, {"frequency_cm-1": 331, "symmetry": "Au", "allowed_in": "infrared", "gruneisen_parameter": 0.16, "slope_cm-1_per_GPa": 1.9, "kinetic_energy_and_motion": "F 63%, As 35%; bends AsF₆ groups"}, {"frequency_cm-1": 339, "symmetry": "Au", "allowed_in": "infrared", "gruneisen_parameter": 0.1, "slope_cm-1_per_GPa": 1.3, "kinetic_energy_and_motion": "F 73%, As 27%; bends AsF₆ groups"}, {"frequency_cm-1": 354, "symmetry": "Au", "allowed_in": "infrared", "gruneisen_parameter": 0.3, "slope_cm-1_per_GPa": 4.0, "kinetic_energy_and_motion": "F 88%; bends AsF₆ groups"}, {"frequency_cm-1": 360, "symmetry": "Au", "allowed_in": "infrared", "gruneisen_parameter": 0.14, "slope_cm-1_per_GPa": 1.8, "kinetic_energy_and_motion": "F 78%, As 21%; bends AsF₆ groups"}, {"frequency_cm-1": 363, "symmetry": "Ag", "allowed_in": "Raman", "gruneisen_parameter": 0.23, "slope_cm-1_per_GPa": 3.1, "kinetic_energy_and_motion": "F 96%; bends AsF₆ groups"}, {"frequency_cm-1": 364, "symmetry": "Ag", "allowed_in": "Raman", "gruneisen_parameter": 0.45, "slope_cm-1_per_GPa": 6.1, "kinetic_energy_and_motion": "F 98%; bends AsF₆ groups"}, {"frequency_cm-1": 366, "symmetry": "Ag", "allowed_in": "Raman", "gruneisen_parameter": 0.3, "slope_cm-1_per_GPa": 4.0, "kinetic_energy_and_motion": "F 81%, As 19%; bends AsF₆ groups"}, {"frequency_cm-1": 396, "symmetry": "Ag", "allowed_in": "Raman", "gruneisen_parameter": 0.22, "slope_cm-1_per_GPa": 3.2, "kinetic_energy_and_motion": "F 89%; bends AsF₆ groups"}, {"frequency_cm-1": 404, "symmetry": "Au", "allowed_in": "infrared", "gruneisen_parameter": 0.46, "slope_cm-1_per_GPa": 7.0, "kinetic_energy_and_motion": "F 90%; bends AsF₆ groups"}, {"frequency_cm-1": 411, "symmetry": "Au", "allowed_in": "infrared", "gruneisen_parameter": 0.32, "slope_cm-1_per_GPa": 5.0, "kinetic_energy_and_motion": "F 73%; bends AsF₆ groups"}, {"frequency_cm-1": 415, "symmetry": "Ag", "allowed_in": "Raman", "gruneisen_parameter": 0.26, "slope_cm-1_per_GPa": 4.1, "kinetic_energy_and_motion": "F 76%, As 24%; bends AsF₆ groups"}, {"frequency_cm-1": 425, "symmetry": "Ag", "allowed_in": "Raman", "gruneisen_parameter": 0.23, "slope_cm-1_per_GPa": 3.7, "kinetic_energy_and_motion": "F 98%"}, {"frequency_cm-1": 492, "symmetry": "Au", "allowed_in": "infrared", "gruneisen_parameter": 0.28, "slope_cm-1_per_GPa": 5.0, "kinetic_energy_and_motion": "F 94%; stretches As–F antisymmetrically"}, {"frequency_cm-1": 512, "symmetry": "Ag", "allowed_in": "Raman", "gruneisen_parameter": 0.2, "slope_cm-1_per_GPa": 3.8, "kinetic_energy_and_motion": "F 98%; stretches As–F antisymmetrically"}, {"frequency_cm-1": 536, "symmetry": "Au", "allowed_in": "infrared", "gruneisen_parameter": 0.29, "slope_cm-1_per_GPa": 5.7, "kinetic_energy_and_motion": "F 95%; stretches As–F antisymmetrically"}, {"frequency_cm-1": 625, "symmetry": "Au", "allowed_in": "infrared", "gruneisen_parameter": 0.17, "slope_cm-1_per_GPa": 4.0, "kinetic_energy_and_motion": "F 92%; stretches As–F"}, {"frequency_cm-1": 655, "symmetry": "Ag", "allowed_in": "Raman", "gruneisen_parameter": 0.18, "slope_cm-1_per_GPa": 4.4, "kinetic_energy_and_motion": "F 94%; stretches As–F"}, {"frequency_cm-1": 729, "symmetry": "Ag", "allowed_in": "Raman", "gruneisen_parameter": 0.1, "slope_cm-1_per_GPa": 2.6, "kinetic_energy_and_motion": "F 76%, As 24%; stretches As–F antisymmetrically"}, {"frequency_cm-1": 730, "symmetry": "Au", "allowed_in": "infrared", "gruneisen_parameter": 0.09, "slope_cm-1_per_GPa": 2.5, "kinetic_energy_and_motion": "F 78%, As 22%; stretches As–F antisymmetrically"}, {"frequency_cm-1": 738, "symmetry": "Au", "allowed_in": "infrared", "gruneisen_parameter": 0.08, "slope_cm-1_per_GPa": 2.3, "kinetic_energy_and_motion": "F 82%, As 18%; stretches As–F antisymmetrically"}, {"frequency_cm-1": 739, "symmetry": "Ag", "allowed_in": "Raman", "gruneisen_parameter": 0.08, "slope_cm-1_per_GPa": 2.2, "kinetic_energy_and_motion": "F 79%, As 21%; stretches As–F antisymmetrically"}, {"frequency_cm-1": 749, "symmetry": "Au", "allowed_in": "infrared", "gruneisen_parameter": 0.13, "slope_cm-1_per_GPa": 3.8, "kinetic_energy_and_motion": "F 82%, As 18%; stretches As–F antisymmetrically"}, {"frequency_cm-1": 772, "symmetry": "Ag", "allowed_in": "Raman", "gruneisen_parameter": 0.11, "slope_cm-1_per_GPa": 3.1, "kinetic_energy_and_motion": "F 78%, As 22%; stretches As–F antisymmetrically"}], "bulk_modulus_GPa": 27, "percent_change_of_axes_for_1_percent_of_volume": {"a": 0.43, "b": 0.18, "c": 0.4}}, "ground_state": {"method": "r²SCAN+rVV10", "program": "dft", "energy_above_hull_meV_per_atom": 0, "magnetic_order": "antiferromagnetic"}, "notes_on_the_results": {"notes": ["A separate calculation of its harmonic spectrum, by frozen waves, found no imaginary mode at its own wavevectors."]}, "run_times": {"this_property": ["r²SCAN+rVV10 relaxation in a fixed cell, 11 runs (30 atoms, 112 k-points, spin-polarised): from 45 s (2 steps) to 1.9 min (6 steps) on 16 vCPUs (AMD EPYC), summing to 14 min.", "r²SCAN+rVV10 finite-difference Γ-point phonons with their ground state, 3 runs (30 atoms, 72 k-points, spin-polarised): 16 to 53 min each on 16 vCPUs (Intel Xeon), summing to 94 min.", "Together these used 29 vCPU-hours."]}}